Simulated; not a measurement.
{"material": "amorphous Be₁O₀.₆₁N₀.₂₆ on InSb", "family": "amorphous insulators on silicon, germanium and other cubic channels", "design": {"channel": "InSb", "host": "Be", "guest": null, "share": 0.3, "nitrogen": 0.3}, "what": "band alignment of amorphous Be₁O₀.₆₁N₀.₂₆ and InSb(001), as the mean of 10 stacks", "method": "A stack is periodic, with two abrupt interfaces on InSb(001), and has no native oxide, interlayer, hydrogen or fixed charge. Both of the channel's faces end in In. The insulator has just enough extra anions to take the electrons of the faces' cut bonds. The insulator was melted and quenched between the faces by the learned potential PET-MAD, with every mass set to 25 u, under restraints that keep the channel whole, its back bonds free of anions, the anions apart and the film unpolarised. Then r²SCAN relaxed it for up to about eight steps at one k-point, with the channel's inner planes held, and lined up the two sides by the potentials at their atoms. The insulator's edges are medians over 6 cells of the glass alone, which PET-MAD quenched and r²SCAN relaxed. They are from PBE0 with 1/ε∞ of exact exchange, in one snapshot of PET-MAD's zero-point and 300 K vibrations. The channel's edges are HSE06's at r²SCAN's lattice, with the valence edge raised as spin–orbit coupling raises r²SCAN's. The code is our DFT code, but for the channel's lattice and spin–orbit shift and the glass's ε∞, which are VASP's. The optical permittivity is from r²SCAN in VASP.", "check_against_measurements": {"summary": "This method failed its check, against internal photoemission from one group on 12 channels and photoemission from seven groups on silicon. Between channels, a change in the insulator's conduction edge over the channel's valence edge was 0.68 eV off (root mean square), where 0.5 was allowed and predicting no change gives 0.70. A change of insulator was 0.69 eV off for electrons, against 0.64, and 0.87 for holes, against 0.92. Without silica, both were about twice as far off as predicting no change. Against internal photoemission, the conduction edges of insulators other than silica lay 0.5 eV too low on silicon, on average, and 0.5 eV too high on germanium. Barriers for holes were 0.7 eV too high on average, and Al₂O₃'s and HfO₂'s on silicon 0.9 to 2.3 eV too high. Nine of the alloy channels weren't compared, SiGe among them. The channel's gap, which the barrier for electrons subtracts, is unchecked, as are the density, the permittivity and the bonds.", "properties": {}}, "caveats": ["The potential feels no long-range field, and it sets where the ions near the interface end up, and so the interface's dipole. Melting eight pairs again in r²SCAN moved their mean barriers by up to 0.7 eV, and the standard errors leave that out.", "A stack has a gap if r²SCAN gives it over 0.3 eV at its one k-point. The others are averaged in, and the mean is unsound if they are the majority.", "By our own rule, a cell is partly crystallised if its cations' strongest Bragg peak is over half a perfect crystal's. Glassy ones have 0.15 to 0.4 of it, and some lie between.", "The hybrid's gaps of these glasses can miss those of real films by about 2 eV either way. Silica's is 9.9 eV against a measured 8.9 (Afanas'ev and Stesmans, 2000)."], "caution": "Some of these results are doubtful; see the notes after them.", "percent_of_stacks_with_a_gap": 90.0, "channel_gap_ev": 0.017, "values": {"electron_barrier_ev": 4.282, "hole_barrier_ev": 2.287, "insulator_gap_ev": 6.585, "density_g_cm3": 2.335, "optical_permittivity": 3.076}, "standard_errors_of_sampling": {"electron_barrier_ev": 0.14, "hole_barrier_ev": 0.125, "insulator_gap_ev": 0.084, "density_g_cm3": 0.017, "optical_permittivity": 0.021}, "standard_deviation_between_stacks_ev": 0.32, "with_the_glass_edges_from": {"r2scan": {"electron_barrier_ev": 3.731, "hole_barrier_ev": 0.947}, "hse06": {"electron_barrier_ev": 3.943, "hole_barrier_ev": 1.702}, "dielectric_dependent_pbe0_at_rest": {"electron_barrier_ev": 4.505, "hole_barrier_ev": 2.539}}, "partly_crystallised_but_counted_with_the_rest": {"stacks": "0 of 10", "cells_of_the_glass": "0 of 6"}, "definitions": "The barrier for holes is the channel's valence edge less the insulator's, and that for electrons is the insulator's conduction edge less the channel's. By our own rule, the glass's valence edge passes over one filled level for every 20 anions, which in oxides usually puts it 0.2 to 0.7 eV under the highest, and with nitrogen can put it further. Its conduction edge passes over up to as many empty levels that are spread over fewer than ten atoms.", "notes_on_the_results": {"caveats": ["The channel has next to no gap in this calculation, and any that the real one has would lower the barrier for electrons."]}, "run_times": ["r²SCAN and HSE06 on the channel's crystal in our DFT code (8 atoms): 59 s on 16 vCPUs (AMD EPYC).", "melt, quench and vibrations of the glass with PET-MAD, 6 runs (161 atoms): 1,662 to 3,516 s each on 4 vCPUs (AMD EPYC, Intel Xeon).", "r²SCAN relaxation of the glass in our DFT code, 6 runs (161 atoms): 75 to 212 s each on 16 vCPUs (AMD EPYC).", "levels of the glass in our DFT code, once with HSE06 and twice with dielectric-dependent PBE0, 6 runs (161 atoms): 147 to 275 s each on 16 vCPUs (AMD EPYC).", "melt and quench of the insulator on the channel with PET-MAD, 10 runs (334 atoms): 760 to 2,169 s each on 16 vCPUs (AMD EPYC, Intel Xeon).", "r²SCAN relaxation of the stack in our DFT code, 10 runs (334 atoms): 250 to 619 s each on 16 vCPUs (AMD EPYC, Intel Xeon)."]}